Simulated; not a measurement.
{"formula": "Tb3Ni6Al2", "space_group": "Im-3m", "property": "plasma frequency and Fermi velocity", "method": {"name": "r²SCAN", "program": "Our DFT code and BoltzTraP2 26.3.1", "known_error": "In our tests on 28 metals, its plasma frequencies missed the measured ones by 13% in the median and were mostly too high, most of all in the magnets Fe and FeSn, at 1.7 and 2.6 times the measured."}, "notes": ["BoltzTraP2 interpolated the bands from 413 irreducible k-points. The sums over the Fermi surface are at 300 K, without spin–orbit coupling. The plasma frequency is Drude's, unscreened. All electrons are taken to have one mean free path λ, which isn't calculated. Correlations that make electrons heavier are left out.", "The remaining notes are on the crystal's structure and ground state.", "Tb is calculated as trivalent, with its 4f electrons held in the core, so their moment and levels are left out. Its PAW file is pslibrary's, regenerated with an added f projector that was set by agreement with VASP."], "values": {"plasma_frequency_eV": 2.18, "rms_fermi_velocity_1e5_m_per_s": 2.19, "resistivity_times_mean_free_path_1e-16_ohm_m2": 25.8}, "structure": {"cell": {"a": 8.877}, "sites": [["Tb", "12e", 0.2941, 0, 0], ["Ni", "24h", 0, 0.3339, 0.3339], ["Al", "8c", 0.25, 0.25, 0.25]], "relaxed_in": "r²SCAN", "starting_structure": "a calculated one from the Materials Project"}, "ground_state": {"method": "r²SCAN", "program": "our DFT code", "energy_above_hull_meV_per_atom": 0, "magnetic_order_without_4f_moments": "none"}, "notes_on_the_results": {"notes": ["On their own k-mesh, these sums have 0.60 states per eV and atom at the Fermi level."]}, "run_times": {"this_property": ["Our DFT code, r²SCAN single point with band energies (22 atoms, 5×5×5 k-mesh, bands at 16 k-points): 22 s on 4 vCPUs (AMD EPYC).", "Our DFT code, r²SCAN single point with band energies, 8 runs (22 atoms, 5×5×5 k-mesh): from 15 s (bands at 35 k-points) to 56 s (bands at 320 k-points) on 16 vCPUs (AMD EPYC), summing to 5.4 min.", "BoltzTraP2, band interpolation and Boltzmann transport, 5 runs (22 atoms, 12 bands): from 4 s (16 irreducible k-points) to 9 s (413 irreducible k-points) on 4 vCPUs (AMD EPYC), summing to 28 s.", "Together these used 90 vCPU-minutes."]}}